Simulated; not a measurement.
{"formula": "Mg5Te4Se", "space_group": "P3m1", "property": "point defect", "of": {"defect": "Se vacancy", "site": ["Se", "1b", "1/3", "2/3", 0.0175]}, "method": {"name": "DD-RSH-CAM supercell at one k-point, with the atoms held where r²SCAN+rVV10 left them after a search in PBEsol, and corrected for its size", "program": "VASP 6.6.1, with our DFT code for the band gap and the permittivities, and pydefect 0.10.1 for the correction", "known_error": "Seven anion vacancies' levels were 0.2 eV from measured ones on average."}, "notes": ["Only the nearest neighbours are listed, so longer bonds may be left out.", "The exact exchange is cut off at 8.5 Å, the radius of a sphere of the supercell's volume, but the nearest images lie only 9.0 Å apart. So electrons partly exchange with their own copies, which lowers the valence band, and can put a level in DD-RSH-CAM too high in the gap by some tenths of an eV.", "The remaining notes are on the crystal's structure and ground state.", "The gap in r²SCAN+rVV10 is typically 20 to 30% too narrow, by our tests.", "With spin–orbit coupling a gap in r²SCAN+rVV10 is usually too narrow, so it needn't be nearer the real one than the gap without."], "caution": "Some of these results are doubtful; see the notes after them.", "structure": {"cell": {"a": 4.49, "c": 36.491}, "sites": [["Mg", "1a", 0, 0, 0], ["Mg", "1a", 0, 0, 0.1911], ["Mg", "1a", 0, 0, 0.3821], ["Mg", "1a", 0, 0, 0.5881], ["Mg", "1a", 0, 0, 0.794], ["Mg", "1b", "1/3", "2/3", 0.0878], ["Mg", "1b", "1/3", "2/3", 0.2788], ["Mg", "1b", "1/3", "2/3", 0.4851], ["Mg", "1b", "1/3", "2/3", 0.691], ["Mg", "1b", "1/3", "2/3", 0.897], ["Te", "1a", 0, 0, 0.1145], ["Te", "1a", 0, 0, 0.3056], ["Te", "1a", 0, 0, 0.5115], ["Te", "1a", 0, 0, 0.7175], ["Te", "1a", 0, 0, 0.9234], ["Te", "1b", "1/3", "2/3", 0.4085], ["Te", "1b", "1/3", "2/3", 0.6145], ["Te", "1b", "1/3", "2/3", 0.8205], ["Se", "1b", "1/3", "2/3", 0.0175], ["Se", "1b", "1/3", "2/3", 0.2086]], "relaxed_in": "r²SCAN+rVV10", "starting_structure": "a calculated one from the Alexandria database"}, "values": {"host_band_gap_eV": 3.39, "stable_charges": [2, 0], "transition_levels": [{"charges": "+2/0", "above_valence_band_eV": 2.26, "below_conduction_band_eV": 1.13}]}, "ground_state": {"method": "r²SCAN+rVV10", "program": "our DFT code", "energy_above_hull_meV_per_atom": 19, "magnetic_order": "none"}, "notes_on_the_results": {"notes": ["Charges from +2 to −2 were calculated, in a supercell of 80 atoms whose images lie 9.0 Å apart. There, at one mean-value k-point, away from Γ, VASP relaxed 15 defect structures with PBEsol, and then, with r²SCAN+rVV10, the best at each charge that the defect held. A relaxation stops, often at its first step in the second functional, once it is predicted to gain under 4 meV more in the first or 8 meV in the second, and that gain is counted. One that runs out of steps may have up to 50 meV left. The size correction (after Kumagai and Oba) uses a static permittivity taken as 7.1 to 7.6 by axis. In our DFT code's perturbation theory with r²SCAN a polar vibration is too near zero in frequency to fix the permittivity, and that vibration is taken as real and very soft. Of two sites it is on the one that is lowest at a charge of +2, by 0.40 eV in PBEsol. Its other charges were started only there, and on another site its levels may differ.", "VASP then ran DD-RSH-CAM on five of the defect's structures and on the perfect cell, with the atoms held. Those are the states that were stable in r²SCAN or might become so, and the hybrid hasn't tested any other charge. The valence-band top is the perfect cell's highest level, moved by r²SCAN's step from its k-point to the true top, and the gap of 3.4 eV is DD-RSH-CAM's by our DFT code. These values leave out spin–orbit coupling, which narrows the ground state's gap by 0.26 eV. DD-RSH-CAM's share of exact exchange falls from 100% at short range to 21% at long range, which is the inverse of the crystal's electronic permittivity, and is half way between at 0.4 Å.", "As the Fermi level rises through the gap, the defect's charge goes from +2 to 0. (+2/0) lies 2.26 eV above the valence-band top and 1.13 eV below the conduction-band bottom. It takes more than one electron at once (negative U), and there the charge +1 lies 0.15 eV higher. No negative state was found to be stable in the gap (though the crossing (0/−1) lies only 0.25 eV inside the conduction band).", "Counting from the valence-band top, the study from r²SCAN+rVV10's energies, in HSE06's gap of 2.7 eV, has (+2/0) at 1.53 eV. That puts (+2/0) 1.18 eV below HSE06's conduction-band bottom.", "At a charge of +2, one Mg atom nearby moves 1.6 Å away from the site, and then has 1 Se at 2.68 Å and 3 Te at 2.70 Å. At a charge of 0, its 4 nearest Mg (at first 2.56 to 2.67 Å away) move by up to 0.1 Å outwards and 0.6 Å inwards."]}, "run_times": {"this_property": ["Our DFT code, r²SCAN DFPT permittivity and Born charges with their ground state (20 atoms, 36 k-points, further k-points of its own for the field's response): 88 s on 16 vCPUs (AMD EPYC).", "Our DFT code, RPA@r²SCAN dielectric matrix at one q-point with its ground state (20 atoms, 4 k-points, 2,658 empty bands, 100 eV screening cutoff): 4.0 min on 16 vCPUs (AMD EPYC).", "Our DFT code, DD-RSH-CAM single point (20 atoms, 25 k-points): 2.5 min on 16 vCPUs (AMD EPYC).", "Our DFT code, r²SCAN single point, 2 runs (20 atoms): 13 s (25 k-points) and 37 s (81 k-points) on 4 vCPUs (AMD EPYC).", "Our DFT code, r²SCAN single point with band energies (20 atoms, 25 k-points, bands at 26 k-points): 18 s on 16 vCPUs (AMD EPYC).", "Our DFT code, r²SCAN single point with band energies, 2 runs (20 atoms): 23 s (25 k-points, bands at 6 k-points) and 27 s (49 k-points, bands at 4 k-points) on 4 vCPUs (AMD EPYC).", "Our DFT code, HSE06 single point (20 atoms, 25 k-points): 1.9 min on 16 vCPUs (AMD EPYC).", "Our DFT code, r²SCAN DFPT Γ-point phonons, permittivity and Born charges with their ground state (20 atoms, 36 k-points, further k-points of its own for the field's response): 3.6 min on 16 vCPUs (AMD EPYC).", "pydefect, finite-size charge corrections, 19 runs: 2 to 4 s each on 4 vCPUs, summing to 54 s.", "Its runs, timed or not, include those on the perfect crystal, and the semilocal search for the defect's structures."]}}